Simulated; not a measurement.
{"formula": "Nb5Si3", "space_group": "I4/mcm", "property": "surface energy and work function", "of": {"face": "(1 1 2)", "termination": "half a plane of Nb, with Nb at 0.48 Å beneath it as cut"}, "method": {"name": "r²SCAN on a slab", "program": "dft", "known_error": "In our r²SCAN tests, work functions were 0.2 eV too low on average and up to 0.7 (37 faces of 16 crystals), and five elements' mean surface energies within 21% of measurement; compounds' are untested."}, "notes": ["The surface stress is rough: in our test on one face of a metal, it went from 0.8 to 1.9 N/m with the mesh and the thickness.", "The cut leaves half of one plane on each side, and a face that ends in a whole plane can have very different values.", "The cut breaks 34.1 Nb–Nb (2.87 to 3.47 Å) and 22.8 Nb–Si (2.59 to 2.97 Å) bonds per nm², for the two new faces together.", "The slab is bare and stoichiometric. A learned potential (PET-OMat) chose its cut and starting positions, from which r²SCAN relaxed it. A reconstruction may have been missed, and no other thickness was tried."], "caution": "The crystal's structure or ground state is in some doubt; see the notes after the results.", "values": {"surface_energy_J_per_m2": 2.6, "work_function_eV": 3.66, "tensile_surface_stress_averaged_over_directions_N_per_m": 1.7, "outer_atoms_move_out_from_slab_middle_A": {"Nb": -0.2}}, "structure": {"cell": {"a": 6.586, "c": 11.882}, "sites": [["Nb", "4c", 0, 0, 0], ["Nb", "16l", 0.1664, 0.6664, 0.1487], ["Si", "4a", 0, 0, 0.25], ["Si", "8h", 0.3713, 0.8713, 0]], "relaxed_in": "r²SCAN", "starting_structure": "a measured one from the Crystallography Open Database", "slab": {"atoms": 96, "thickness_A": 11.0, "surface_cell": {"a": 9.31, "b": 15.1, "gamma": 90.0}}}, "ground_state": {"method": "r²SCAN", "program": "dft", "energy_above_hull_meV_per_atom": 0, "magnetic_order": "none"}, "notes_on_the_results": {"notes": ["Another cut of this face gives 2.4 J/m², as the mean of its two sides.", "Another cut of this face gives 2.63 J/m², as the mean of its two sides.", "The remaining notes are on the crystal's structure and ground state.", "Learned potentials relaxed some other structures of this formula and put them higher, and DFT didn't calculate them, so one may still be lower."]}, "run_times": {"this_property": ["The learned potential PET-OMat, first guess at the structure, which DFT may not use (16 atoms): 7 s on 4 vCPUs (Intel Xeon).", "The learned potential PET-OMat, screening and relaxations of candidate slabs, 4 runs (at most 112 atoms): from 42 s (1 face) to 2.9 min (13 faces) on 16 vCPUs (AMD EPYC), summing to 5.6 min.", "r²SCAN relaxation in a fixed cell, 8 runs (cell with vacuum): from 83 s (32 atoms, 36 k-points, 4 steps) to 30 min (96 atoms, 12 k-points, 7 steps) on 16 vCPUs, summing to 78 min.", "r²SCAN single point, 15 runs: from 18 s (16 atoms, 864 k-points) to 6.2 min (96 atoms, 24 k-points, cell with vacuum) on 16 vCPUs, summing to 30 min.", "Together these used 30 vCPU-hours.", "These runs were for 8 cuts of its faces together."]}}